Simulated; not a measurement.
{"formula": "Na2Te4O9", "space_group": "P-1", "property": "relaxed structure and formation energy", "method": {"name": "r²SCAN", "program": "our DFT code", "known_error": "On oxides and halides in our tests, it missed measured formation enthalpies by 0.07 eV per atom and volumes by 1% on average. Its competing phases and elements may have used one too. Put on one zero, their energies agreed within 0.13 meV per atom in nine of ten, but about one magnetic run in fifty ended in another state."}, "notes": ["A learned potential took the relaxation's first steps, and DFT finished it. No distortion of lower symmetry was looked for, except any that an order of spins or orbitals brings, so the crystal may be unstable against one.", "The values with spin–orbit coupling rest on a further run, with no atom moved. All the others leave it out. In our tests on six compounds, our DFT code and VASP differed by 0.01 eV per atom on average in the coupling's effect on the formation energy.", "The hull is built from a list of measured and predicted phases of these elements, in the same method. Most of those were relaxed by a learned potential and then loosely by DFT, which in a few left the potential's cell as it was.", "A label such as Na1 counts that element's sites, in the structure's order.", "The formation energy is relative to bcc Na, trigonal Te and O₂ molecules.", "The gap in r²SCAN is typically 20 to 30% too narrow, by our tests."], "values": {"formation_energy_eV_per_atom": -1.305, "energy_above_hull_meV_per_atom": 0, "cohesive_energy_eV_per_atom": 3.76, "band_gap_eV": 3.51, "gap_is_direct": false, "least_direct_gap_eV": 3.65, "density_g_per_cm3": 4.96, "volume_Å3_per_atom": 15.64, "magnetic_order": "none", "formation_energy_with_spin_orbit_eV_per_atom": -1.29, "band_gap_with_spin_orbit_eV": 3.46, "least_direct_gap_with_spin_orbit_eV": 3.61, "dimensions_of_bonding": 3, "is_polar": false, "nearest_neighbours_Å": {"Te–O": 1.82, "Na–O": 2.31}, "neighbours": {"Na1": "5 O (4 at 2.31 to 2.34 and 1 at 2.75 Å)", "Na2": "6 O (5 at 2.32 to 2.45 and 1 at 3.00 Å) [1 more O at 3.42 Å]", "Te1": "5 O at 1.92 to 2.28 Å", "Te2": "4 O at 1.82 to 2.14 Å", "Te3 and Te4": "4 O (3 at 1.83 to 2.01 and 1 at 2.33 to 2.43 Å)", "O1 and O4": "2 Te at 1.91 to 2.06 Å (123 to 134° apart)", "O2": "1 Te at 1.82 Å and 2 Na at 2.31 and 2.34 Å", "O3": "2 Te at 1.92 and 2.15 Å (102° apart) and 1 Na at 2.75 Å", "O5": "2 Te at 1.94 and 2.12 Å (131° apart) and 1 Na at 2.42 Å", "O6": "3 Te (1 at 1.92, 1 at 2.28 and 1 at 2.43 Å)", "O7": "2 Te at 1.90 and 2.14 Å (134° apart) and 2 Na at 2.38 and 3.00 Å", "O8": "2 Te at 1.88 and 2.33 Å and 2 Na at 2.32 and 2.45 Å", "O9": "1 Te at 1.83 Å and 3 Na (1 at 2.31, 1 at 2.32 and 1 at 2.38 Å)"}, "shortest_distances_of_other_pairs_Å": {"Na–Na": 3.25}, "lowest_mixture_of_other_formulas": [{"formula": "Na2Te2O5", "space_group": "C2/c", "share_of_atoms": 0.6, "formation_energy_eV_per_atom": -1.449, "structure_is_from": "the Materials Project"}, {"formula": "TeO2", "space_group": "P4_32_12", "share_of_atoms": 0.4, "formation_energy_eV_per_atom": -1.056, "structure_is_from": "the Materials Project"}], "energy_above_that_mixture_meV_per_atom": -12}, "measured": ["Measured on Na2Te4O9 (Pccn): volume 15.48 Å³/atom (298 K, diffraction)."], "structure": {"cell": {"a": 6.901, "b": 7.389, "c": 10.528, "alpha": 109.88, "beta": 90.44, "gamma": 110.11}, "sites": [["Na", "2i", 0.0194, 0.3221, 0.3641], ["Na", "2i", 0.477, 0.7187, 0.4877], ["Te", "2i", 0.0133, 0.7864, 0.9912], ["Te", "2i", 0.0276, 0.8276, 0.3317], ["Te", "2i", 0.4572, 0.1326, 0.7841], ["Te", "2i", 0.4788, 0.2946, 0.1955], ["O", "2i", 0.0342, 0.3386, 0.8589], ["O", "2i", 0.0366, 0.3743, 0.5963], ["O", "2i", 0.0598, 0.996, 0.8845], ["O", "2i", 0.2815, 0.3588, 0.0927], ["O", "2i", 0.2846, 0.1861, 0.6665], ["O", "2i", 0.3322, 1.0007, 0.1135], ["O", "2i", 0.3387, 0.8311, 0.3343], ["O", "2i", 0.3388, 0.842, 0.7001], ["O", "2i", 0.3638, 0.3593, 0.3534]], "relaxed_in": "r²SCAN", "before_relaxation": {"source": "a calculated one from the Materials Project", "space_group": "P-1", "cell": {"a": 6.879, "b": 7.357, "c": 10.485, "alpha": 110.21, "beta": 90.31, "gamma": 110.39}, "sites": [["Na", "2i", 0.0211, 0.3218, 0.3645], ["Na", "2i", 0.4769, 0.7208, 0.4882], ["Te", "2i", 0.012, 0.7842, 0.9892], ["Te", "2i", 0.0261, 0.8278, 0.3314], ["Te", "2i", 0.4599, 0.1356, 0.7867], ["Te", "2i", 0.4833, 0.2959, 0.1961], ["O", "2i", 0.0347, 0.3406, 0.8604], ["O", "2i", 0.0399, 0.3765, 0.5975], ["O", "2i", 0.0592, 0.9966, 0.884], ["O", "2i", 0.2849, 0.3607, 0.0934], ["O", "2i", 0.2872, 0.1886, 0.6682], ["O", "2i", 0.3329, 0.9995, 0.1122], ["O", "2i", 0.3375, 0.8316, 0.3342], ["O", "2i", 0.3383, 0.8425, 0.7009], ["O", "2i", 0.3652, 0.3593, 0.3539]]}}, "notes_on_the_results": {"notes": ["Through its 5 O, Na1 shares an edge with 1 Na, and corners with 3 Na (Na–O–Na 91 to 117°) and 7 Te. Through its 6 O, Na2 shares edges with 2 Na and 3 Te, and corners with 3 Na (Na–O–Na 91 to 117°) and 4 Te. Through its 4 to 5 O, each Te shares edges with 0 to 2 Na and 0 to 1 Te, and corners with 1 to 5 Na and 2 to 4 Te (Te–O–Te 120 to 136°).", "Another structure of this formula, in space group Pccn, lies 2 meV per atom below the crystal, which counts as a tie, and has nearly the same volume.", "The relaxed crystal is itself among the listed phases, one from the Materials Project, and the Materials Project or the COD lists a sample in its space group.", "No moments survive from a start with parallel spins.", "The band gap is indirect, from a point near k = (0.09, −0.39, 0.17) to the zone-boundary point k = (0.5, 0, −0.5). The least direct gap lies at a point near k = (0.06, −0.42, 0.48). Here k is in the reciprocal axes of the conventional cell."]}, "run_times": {"relaxation_and_ground_state": ["The learned potential PET-MAD, first guess at the structure, which DFT may not use (30 atoms): 12 s on 4 vCPUs (AMD EPYC).", "Our DFT code, r²SCAN single point, 2 runs (30 atoms): 17 s (24 k-points, spin-polarised) and 22 s (90 k-points) on 16 vCPUs (AMD EPYC).", "Our DFT code, r²SCAN single point (30 atoms, 18 k-points): 15 s on 4 vCPUs (AMD EPYC).", "Our DFT code, r²SCAN relaxation (30 atoms, 24 k-points, 8 steps): 22 s on 16 vCPUs (AMD EPYC).", "Our DFT code, r²SCAN single point with band energies, 3 runs (30 atoms, 24 k-points): from 11 s (bands at 15 k-points) to 22 s (bands at 91 k-points) on 16 vCPUs (AMD EPYC), summing to 50 s.", "Our DFT code, r²SCAN+SOC single point with band energies (30 atoms, 18 k-points, bands at 14 k-points): 30 s on 16 vCPUs (AMD EPYC).", "Together these used 39 vCPU-minutes."]}}